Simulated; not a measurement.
{"formula": "RbNa5Be8O11", "space_group": "P-1", "property": "Bader charges", "method": {"name": "r²SCAN, with Bader's analysis of the density", "program": "our DFT code", "known_error": "In our tests on over 100 crystals, our DFT code's and VASP's mean charges of an element differed by 0.01 e in the median, and by about 0.3 e at most, in perchlorates, where our DFT code's match a calculation with all the electrons."}, "notes": ["A Bader charge is not an oxidation state: in a salt it's usually smaller, and in an alloy it also counts how the atoms share the space.", "Our own script averages the atoms' charges, and gives any maximum of the density on a bond between two like atoms of a non-metal or metalloid to those atoms.", "The remaining notes are on the crystal's structure and ground state.", "The gap in r²SCAN is typically 20 to 30% too narrow, by our tests."], "values": {"mean_charges_e": {"Rb": 0.83, "Na": 0.88, "Be": 1.74, "O": -1.74}, "mean_basin_volumes_Å3": {"Rb": 23.1, "Na": 8.7, "Be": 1.5, "O": 17.3}}, "structure": {"cell": {"a": 6.422, "b": 9.436, "c": 10.577, "alpha": 64.39, "beta": 89.39, "gamma": 70.19}, "sites": [["Rb", "2i", 0.2474, 0.265, 0.438], ["Na", "2i", 0.0899, 0.8636, 0.644], ["Na", "2i", 0.1283, 0.3601, 0.1278], ["Na", "2i", 0.2467, 0.0551, 0.0178], ["Na", "2i", 0.2512, 0.5552, 0.5273], ["Na", "2i", 0.262, 0.7663, 0.9619], ["Be", "2i", 0.0393, 0.1569, 0.7159], ["Be", "2i", 0.095, 0.6556, 0.2014], ["Be", "2i", 0.2155, 0.3914, 0.8532], ["Be", "2i", 0.2759, 0.8876, 0.3496], ["Be", "2i", 0.3331, 0.2182, 0.7409], ["Be", "2i", 0.3865, 0.7146, 0.2276], ["Be", "2i", 0.4455, 0.5882, 0.7746], ["Be", "2i", 0.4942, 0.9073, 0.7544], ["O", "2i", 0.0168, 0.3524, 0.9276], ["O", "2i", 0.0689, 0.8556, 0.4135], ["O", "2i", 0.0705, 0.3473, 0.678], ["O", "2i", 0.1249, 0.8419, 0.1644], ["O", "2i", 0.2132, 0.5732, 0.7811], ["O", "2i", 0.2875, 0.065, 0.2884], ["O", "2i", 0.304, 0.0403, 0.78], ["O", "2i", 0.3621, 0.5392, 0.2558], ["O", "2i", 0.4341, 0.2353, 0.8762], ["O", "2i", 0.4687, 0.7415, 0.7812], ["O", "2i", 0.4842, 0.7315, 0.3614]], "relaxed_in": "r²SCAN", "starting_structure": "a measured one from the Crystallography Open Database"}, "ground_state": {"method": "r²SCAN", "program": "our DFT code", "energy_above_hull_meV_per_atom": 0, "magnetic_order": "none"}, "run_times": {"this_property": ["Our DFT code, r²SCAN single point with Bader charges (50 atoms, 72 k-points): 29 s on 16 vCPUs (AMD EPYC)."]}}